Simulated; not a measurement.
{"material": "MoRh₃ on 3C-SiC(001)", "family": "contacts to silicon carbide", "design": {"semiconductor": "3C-SiC", "face": "(001)", "contact": "MoRh3"}, "name": "MoRh₃ on 3C-SiC(001)", "semiconductor": "3C-SiC", "semiconductor_face": "(001)", "contact": "MoRh3", "contact_structure": "relaxed from COD 1523677", "contact_space_group": "P6_3/mmc", "spin": "none, so any magnetic order is left out", "terminating_element": null, "segregated_element": null, "method": "Periodic cells of alternating semiconductor and contact, each with two interfaces and its own orientation of the contact, which takes the strain. The learned potential PET-MAD chose each cell's endings and arrangement. Our DFT code then relaxed all but the semiconductor's middle in r²SCAN (PAW, 480 eV). A barrier joins r²SCAN's Fermi level to the bulk's HSE06 band edges through the electrostatic potential in that middle, with spin–orbit coupling in the valence edge. It and the interface energy are means of the cell's two interfaces. The interface energy is against the bulk semiconductor and the strained contact, whose strain energy is the learned potential's, at the chemical potentials given, which are in the middle of any range that is left free, and against the pure element for any added atoms. That with no reservoir has each cell at the potentials that favour it least, of those that the two crystals allow. A relaxation has settled once its forces are under 0.12 eV/Å and the next step promises under 0.03 eV, or once they are under 0.35 eV/Å and two steps have gained under 0.03 eV.", "check_against_measurements": {"summary": "This method failed its comparison with measurements on such contacts. Against 8 published barriers of cleanly laid or reacted contacts on bare 6H-SiC, it was 0.39 eV off (root mean square), and 0.18 eV too high on average. Seven more, on oxygen-covered 3C-SiC, were 0.71 eV too low. Over all 15, the difference between two contacts was 0.51 eV off, which is worse than the 0.41 eV of predicting none, and had the right sign in only 12 of 23 pairs that differ by 0.2 eV or more. Most compounds, and interface energies, are unchecked. The calculated gaps are 0.11 to 0.14 eV under the measured ones in Hara's thesis (Kyoto University). So these values are this method's, and aren't known to be a real contact's.", "properties": {}}, "notes": ["with one cell, the barrier is that of the arrangement found, and another search could give a different one", "every interface is clean and at 0 K; the search lets the outer 3 to 4 Å of each crystal mix, which for a reactive metal can take up most or all of the contact, as that may be only 11 Å thick", "the search is short and can miss the lowest arrangement, and the barriers have no image lowering or band bending", "the k-mesh is shifted to leave out the zone's centre, so states at a band's very edge aren't sampled; a negative barrier means that the Fermi level lies in the band, and its size is rough", "VASP supplied the band edges' small steps from the k-mesh to the true extrema, and the spin–orbit shift"], "electron_barrier_eV": 0.76, "hole_barrier_eV": 1.47, "hse06_band_gap_eV": 2.22, "interface_energy_J_per_m2": 1.36, "interface_energy_with_no_reservoir_J_per_m2": 1.9, "values_are": "means over the cells", "cells_without_a_result": 0, "barrier_standard_error_eV": 0.27, "barrier_standard_error_is": "from the 0.27 eV by which such a contact's cells usually scatter", "chemical_potentials_against_the_elements_eV": {"Si": -0.36, "C": -0.36, "Mo": -0.52, "Rh": -0.17}, "cells": [{"contact_face": "(11-21)", "contact_strains_percent": [2.9, -5.0], "area_angstrom2": 47.4, "formula": "C45Mo9Rh33Si51", "electron_barrier_eV": 0.76, "hole_barrier_eV": 1.47, "interface_energy_J_per_m2": 1.36, "rough_electron_barriers_at_the_semiconductors_upper_and_lower_faces_from_the_field_in_its_middle_eV": [0.68, 0.83], "k_mesh": [4, 4, 1], "largest_force_eV_per_angstrom": 0.067, "relaxation_settled": true, "thickest_mixed_layer_angstrom": 0.7, "contact_atoms": 42, "contact_atoms_over_3.6_angstrom_from_the_semiconductors": 25, "structure_from_the_learned_potential": {"lattice_angstrom": [[3.079, 6.157, 0.0], [-6.157, 3.079, 0.0], [-2.619, 0.323, 34.589]], "species": ["Rh", "Rh", "Mo", "Rh", "Mo", "Rh", "Si", "Rh", "Rh", "Rh", "Rh", "Rh", "Si", "Si", "Si", "Si", "Si", "C", "C", "C", "C", "C", "Si", "Si", "Si", "Si", "Si", "C", "C", "C", "C", "C", "Si", "Si", "Si", "Si", "Si", "C", "C", "C", "C", "C", "Si", "Si", "Si", "Si", "Si", "C", "C", "C", "C", "C", "Si", "Si", "Si", "Si", "Si", "C", "C", "C", "C", "C", "Si", "Si", "Si", "Si", "Si", "C", "C", "C", "C", "C", "Si", "Si", "Si", "Si", "Si", "C", "C", "C", "C", "C", "Si", "Si", "Si", "Si", "Si", "C", "C", "C", "C", "C", "Si", "Si", "Si", "Si", "Si", "C", "C", "C", "C", "C", "Si", "Si", "Si", "Si", "Si", "Rh", "Rh", "Rh", "Rh", "Mo", "Rh", "Rh", "Rh", "Rh", "Mo", "Rh", "Rh", "Rh", "Mo", "Rh", "Rh", "Rh", "Mo", "Rh", "Rh", "Rh", "Mo", "Rh", "Rh", "Rh", "Mo", "Rh", "Rh", "Rh", "Mo", "Rh"], "cartesian_positions_angstrom": [[-0.632, 8.014, -14.636], [-3.766, 4.514, -14.632], [0.784, 3.399, -14.434], [1.175, 5.925, -14.328], [-1.511, 5.89, -13.426], [-1.712, 3.311, -13.416], [-4.382, 3.193, -12.736], [-3.031, 7.847, -12.248], [-0.068, 1.549, -12.205], [0.287, 4.55, -12.165], [0.078, 7.466, -12.133], [-3.416, 5.161, -12.048], [-1.555, 4.64, -10.516], [-1.523, 7.681, -10.398], [-1.523, 1.517, -10.35], [1.635, 4.617, -10.329], [-4.749, 4.64, -10.29], [-1.553, 3.11, -9.314], [-1.537, 6.144, -9.29], [-4.626, 3.066, -9.264], [1.571, 6.152, -9.226], [1.528, 3.097, -9.203], [-3.074, 3.086, -8.195], [-0.003, 6.154, -8.188], [-0.029, 3.107, -8.172], [-3.063, 6.148, -8.169], [-3.066, 9.23, -8.146], [-3.076, 1.544, -7.098], [-0.004, 1.552, -7.085], [-3.075, 4.613, -7.082], [-0.012, 4.631, -7.076], [-3.07, 7.689, -7.072], [-1.543, 1.541, -5.995], [-4.618, 4.623, -5.994], [-1.531, 7.697, -5.99], [1.537, 4.618, -5.992], [-1.543, 4.619, -5.984], [-4.618, 3.082, -4.902], [1.539, 3.081, -4.9], [1.539, 6.158, -4.902], [-1.54, 3.078, -4.899], [-1.539, 6.159, -4.897], [0.0, 6.157, -3.81], [-3.079, 3.079, -3.81], [-3.079, 6.157, -3.81], [0.0, 0.0, -3.81], [0.0, 3.079, -3.81], [-3.079, 1.539, -2.721], [-3.079, 4.618, -2.721], [-3.079, 7.696, -2.721], [0.0, 1.539, -2.721], [0.0, 4.618, -2.721], [1.539, 4.618, -1.633], [-1.539, 1.539, -1.633], [-1.539, 4.618, -1.633], [-1.539, 7.696, -1.633], [-4.618, 4.618, -1.633], [1.539, 6.157, -0.544], [-1.539, 3.079, -0.544], [-1.539, 6.157, -0.544], [-4.618, 3.079, -0.544], [1.539, 3.079, -0.544], [-3.079, 6.157, 0.544], [0.0, 0.0, 0.544], [0.0, 3.079, 0.544], [0.0, 6.157, 0.544], [-3.079, 3.079, 0.544], [-3.079, 7.696, 1.633], [0.0, 1.539, 1.633], [0.0, 4.618, 1.633], [-3.079, 1.539, 1.633], [-3.079, 4.618, 1.633], [-1.539, 4.618, 2.721], [-1.539, 7.696, 2.721], [-4.618, 4.618, 2.721], [1.539, 4.618, 2.721], [-1.539, 1.539, 2.721], [-1.539, 6.157, 3.81], [-4.618, 3.079, 3.81], [1.539, 3.079, 3.81], [1.539, 6.157, 3.81], [-1.539, 3.079, 3.81], [-0.002, 3.074, 4.9], [-0.001, 6.153, 4.899], [-3.078, 3.084, 4.899], [-3.076, 6.155, 4.899], [0.001, 0.0, 4.904], [-3.075, 1.543, 5.976], [-0.022, 4.607, 5.991], [-3.079, 7.688, 5.989], [0.01, 1.542, 6.0], [-3.07, 4.624, 6.0], [1.52, 4.607, 7.056], [-1.526, 7.682, 7.067], [-1.543, 1.557, 7.074], [-4.599, 4.618, 7.093], [-1.549, 4.611, 7.118], [1.504, 6.154, 8.093], [-4.575, 3.055, 8.143], [1.523, 3.087, 8.178], [-1.528, 6.165, 8.206], [-1.546, 3.074, 8.223], [3.067, 6.155, 9.091], [-3.115, 6.291, 9.28], [0.054, 6.22, 9.326], [0.014, 3.099, 9.348], [-3.118, 2.852, 9.389], [-2.134, 4.629, 10.574], [-3.145, 7.891, 10.899], [-0.084, 1.384, 10.894], [0.348, 4.753, 11.227], [0.606, 7.295, 11.665], [-4.047, 3.096, 11.776], [-4.176, 5.765, 11.919], [-0.451, 2.698, 13.097], [-1.967, 7.145, 13.101], [-2.088, 4.58, 13.082], [2.587, 6.173, 13.146], [-4.547, 4.421, 14.219], [-2.956, 2.355, 14.185], [1.683, 3.926, 14.153], [0.112, 5.911, 14.092], [-2.41, 8.42, 15.411], [-2.45, 5.848, 15.4], [-0.9, 1.26, 15.392], [-0.872, 3.827, 15.447], [-0.344, 7.241, 16.553], [1.244, 5.233, 16.569], [-3.395, 3.658, 16.536], [1.218, 2.65, 16.55], [-1.316, 5.087, 17.774], [-1.353, 2.508, 17.721], [-2.852, 7.12, 17.73], [-5.897, 3.55, 17.682], [0.771, 3.953, 18.919], [-3.797, 4.952, 18.894], [0.79, 6.506, 18.939], [-3.809, 2.353, 18.922]]}, "structure_relaxed_in_r2scan": {"lattice_angstrom": [[3.079, 6.157, 0.0], [-6.157, 3.079, 0.0], [-2.576, 0.342, 34.567]], "species": ["Rh", "Rh", "Mo", "Rh", "Mo", "Rh", "Si", "Rh", "Rh", "Rh", "Rh", "Rh", "Si", "Si", "Si", "Si", "Si", "C", "C", "C", "C", "C", "Si", "Si", "Si", "Si", "Si", "C", "C", "C", "C", "C", "Si", "Si", "Si", "Si", "Si", "C", "C", "C", "C", "C", "Si", "Si", "Si", "Si", "Si", "C", "C", "C", "C", "C", "Si", "Si", "Si", "Si", "Si", "C", "C", "C", "C", "C", "Si", "Si", "Si", "Si", "Si", "C", "C", "C", "C", "C", "Si", "Si", "Si", "Si", "Si", "C", "C", "C", "C", "C", "Si", "Si", "Si", "Si", "Si", "C", "C", "C", "C", "C", "Si", "Si", "Si", "Si", "Si", "C", "C", "C", "C", "C", "Si", "Si", "Si", "Si", "Si", "Rh", "Rh", "Rh", "Rh", "Mo", "Rh", "Rh", "Rh", "Rh", "Mo", "Rh", "Rh", "Rh", "Mo", "Rh", "Rh", "Rh", "Mo", "Rh", "Rh", "Rh", "Mo", "Rh", "Rh", "Rh", "Mo", "Rh", "Rh", "Rh", "Mo", "Rh"], "cartesian_positions_angstrom": [[-0.631, 8.016, -14.631], [-3.887, 4.529, -14.611], [0.695, 3.43, -14.445], [1.209, 5.948, -14.272], [-1.534, 5.899, -13.452], [-1.754, 3.334, -13.415], [-4.387, 3.17, -12.694], [-3.029, 7.817, -12.251], [-0.037, 1.585, -12.224], [0.294, 4.536, -12.173], [0.04, 7.442, -12.128], [-3.379, 5.104, -12.032], [-1.532, 4.633, -10.501], [-1.522, 7.679, -10.369], [-1.515, 1.516, -10.365], [1.612, 4.615, -10.316], [-4.743, 4.645, -10.279], [-1.546, 3.095, -9.312], [-1.536, 6.143, -9.278], [-4.633, 3.07, -9.253], [1.575, 6.152, -9.228], [1.531, 3.096, -9.195], [-3.071, 3.083, -8.192], [0.002, 6.155, -8.179], [-0.029, 3.103, -8.165], [-3.063, 6.144, -8.159], [-3.07, 9.228, -8.137], [-3.074, 1.543, -7.091], [-0.002, 1.549, -7.078], [-3.074, 4.609, -7.078], [-0.01, 4.629, -7.071], [-3.07, 7.687, -7.066], [-1.541, 1.541, -5.992], [-4.617, 4.621, -5.992], [-1.531, 7.696, -5.989], [1.538, 4.616, -5.988], [-1.542, 4.62, -5.983], [-4.617, 3.08, -4.9], [1.54, 3.078, -4.898], [1.539, 6.158, -4.9], [-1.54, 3.078, -4.897], [-1.538, 6.158, -4.895], [0.0, 6.157, -3.81], [-3.079, 3.079, -3.81], [-3.079, 6.157, -3.81], [0.0, 0.0, -3.81], [0.0, 3.079, -3.81], [-3.079, 1.539, -2.721], [-3.079, 4.618, -2.721], [-3.079, 7.696, -2.721], [0.0, 1.539, -2.721], [0.0, 4.618, -2.721], [1.539, 4.618, -1.633], [-1.539, 1.539, -1.633], [-1.539, 4.618, -1.633], [-1.539, 7.696, -1.633], [-4.618, 4.618, -1.633], [1.539, 6.157, -0.544], [-1.539, 3.079, -0.544], [-1.539, 6.157, -0.544], [-4.618, 3.079, -0.544], [1.539, 3.079, -0.544], [-3.079, 6.157, 0.544], [0.0, 0.0, 0.544], [0.0, 3.079, 0.544], [0.0, 6.157, 0.544], [-3.079, 3.079, 0.544], [-3.079, 7.696, 1.633], [0.0, 1.539, 1.633], [0.0, 4.618, 1.633], [-3.079, 1.539, 1.633], [-3.079, 4.618, 1.633], [-1.539, 4.618, 2.721], [-1.539, 7.696, 2.721], [-4.618, 4.618, 2.721], [1.539, 4.618, 2.721], [-1.539, 1.539, 2.721], [-1.539, 6.157, 3.81], [-4.618, 3.079, 3.81], [1.539, 3.079, 3.81], [1.539, 6.157, 3.81], [-1.539, 3.079, 3.81], [-0.002, 3.074, 4.898], [-0.0, 6.151, 4.897], [-3.079, 3.086, 4.899], [-3.076, 6.156, 4.898], [0.002, -0.002, 4.903], [-3.072, 1.541, 5.974], [-0.019, 4.606, 5.986], [-3.079, 7.687, 5.987], [0.011, 1.538, 5.997], [-3.071, 4.628, 5.999], [1.518, 4.606, 7.056], [-1.524, 7.683, 7.058], [-1.54, 1.549, 7.07], [-4.6, 4.623, 7.091], [-1.545, 4.614, 7.11], [1.508, 6.15, 8.095], [-4.578, 3.051, 8.131], [1.52, 3.091, 8.184], [-1.517, 6.165, 8.201], [-1.544, 3.076, 8.213], [3.074, 6.13, 9.092], [-3.116, 6.272, 9.278], [0.057, 6.223, 9.329], [0.004, 3.071, 9.363], [-3.121, 2.902, 9.358], [-2.082, 4.629, 10.54], [-3.075, 7.871, 10.906], [-0.102, 1.345, 10.894], [0.384, 4.839, 11.344], [0.608, 7.357, 11.656], [-4.014, 3.113, 11.788], [-4.186, 5.764, 11.893], [-0.464, 2.7, 13.08], [-1.982, 7.164, 13.133], [-2.074, 4.59, 13.025], [2.538, 6.166, 13.131], [-4.562, 4.422, 14.217], [-2.958, 2.376, 14.196], [1.67, 3.925, 14.137], [0.077, 5.91, 14.129], [-2.436, 8.41, 15.426], [-2.463, 5.838, 15.4], [-0.9, 1.256, 15.368], [-0.896, 3.82, 15.443], [-0.369, 7.245, 16.55], [1.237, 5.25, 16.576], [-3.41, 3.679, 16.528], [1.199, 2.675, 16.532], [-1.339, 5.108, 17.8], [-1.367, 2.525, 17.696], [-2.873, 7.133, 17.735], [-5.918, 3.578, 17.665], [0.746, 3.981, 18.961], [-3.871, 4.957, 18.861], [0.783, 6.536, 18.938], [-3.825, 2.37, 18.897]]}}], "notes_on_the_results": {"notes": ["the search could add or remove atoms at the chemical potentials given, as if from a reservoir, and the interface energy includes what that gained; had the two crystals been their only source, with pure elements left over, the same cells would give 1.90 J/m², or less if those elements reacted in turn"]}, "run_times": ["structure search with the learned potential PET-MAD, 2 runs (138 to 205 atoms): 872 to 1,091 s each on 16 vCPUs (AMD EPYC).", "r²SCAN relaxation in our DFT code (138 atoms): 120 s on 16 vCPUs (AMD EPYC).", "r²SCAN single point in our DFT code (138 atoms): 398 s on 16 vCPUs (AMD EPYC)."]}